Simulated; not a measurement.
{"formula": "Sr3Zn3Bi", "space_group": "P6_3/m", "property": "optical response and colour of a metal", "method": {"name": "r²SCAN", "program": "dft", "known_error": "In our tests on 21 metals, its reflectance near 633 nm missed the measured one by 4 percentage points in the median, but by 19 to 28 in copper, TiN and AuAl₂, and in an earlier test by 38 in VN."}, "notes": ["The spectrum is that of independent particles, without local fields or spin–orbit coupling. The free electrons' damping isn't calculated, but taken as 0.1 eV. The transitions between bands are smeared by 0.1 eV, and their lifetimes, which would smooth peaks and dips, are left out.", "A reflectance is a flat surface's at normal incidence, and the colour is that of its mirror reflection in daylight. They and ε are means over polarisations. The film is free-standing and has that mean ε, and the sunlight is AM1.5G. The sphere is far smaller than the wavelength, and a value for a range is a mean over photon energy. The dip is the lowest clear local minimum from 390 to 750 nm, and its place is only rough.", "The lowest plasmon is taken as the first energy at which ε₁ rises through zero with an ε₂ under 2, or under 5 if that zero is sharp. The strongest peak of energy loss can lie far higher. Over 8 eV ε₁ often grazes zero, so the plasmon can be many eV wide, and another zero could have counted. Its energy hasn't been tested against measurement."], "caution": "Some of these results are doubtful; see the notes after them.", "structure": {"cell": {"a": 10.463, "c": 4.561}, "sites": [["Sr", "6h", 0.4094, 0.1076, 0.25], ["Zn", "6h", 0.0341, 0.8752, 0.25], ["Bi", "2c", "1/3", "2/3", 0.25]], "relaxed_in": "r²SCAN", "starting_structure": "a calculated one from the Alexandria database"}, "values": {"unscreened_plasma_energy_of_free_electrons_eV": 3.02, "least_unscreened_plasma_energy_over_polarisations_eV": 0.67, "polarisation_of_plasmon_and_onset": "along c", "lowest_plasmon_eV": 10.74, "interband_onset_eV": null, "reflectance_percent": {"450 nm": 48, "550 nm": 51, "633 nm": 55, "650 nm": 56}, "permittivity_at_633_nm": {"ε1": -2.6, "ε2": 17}, "dip_in_reflectance": {"wavelength_nm": 480, "reflectance_percent": 45}, "interband_ε2": {"0.5 eV": 8.6, "0.75 eV": 13, "1 eV": 22, "1.25 eV": 21, "1.5 eV": 18, "2 eV": 16, "3 eV": 9.9, "5 eV": 4.6}, "plasmonic_quality_−ε1/ε2_at_633_nm": 0.15, "colour_CIELAB": {"L*": 77, "a*": 2, "b*": 3, "C*": 4}, "sunlight_absorbed_by_an_opaque_piece_percent": 45, "daylight_through_a_10_nm_film_percent": 32, "width_of_hyperbolic_range_eV": 0.6, "absorption_of_a_small_sphere_in_water_um2_per_um3": {"400 to 700 nm": 22, "700 to 1350 nm": 5.7}, "mean_interband_ε2_from_800_to_2500_nm": 17}, "ground_state": {"method": "r²SCAN", "program": "dft", "energy_above_hull_meV_per_atom": 79, "magnetic_order": "none"}, "notes_on_the_results": {"notes": ["The free electrons' plasma energy is 3.02 eV (0.7 across c and 5.2 along c). The plasmon is given for light polarised along c, where the crystal conducts best. That polarisation's ε₁ first rises through zero at 2.54 eV, but with an ε₂ of 5.7 that is too damped to count as a plasmon. The lowest zero that is sharp, or has little loss, is the plasmon at 10.74 eV. By axis, the lowest plasmons are: 4.14 eV across c and none under 8 eV (a zero at 2.54 eV is too damped) along c.", "Up to 8 eV, the mean ε₂ of the transitions between bands has local peaks of 21 at 1.0 eV and 5.1 at 4.5 eV. For light polarised along c, the ε₂ of the transitions between bands is already over 1 at 0.3 eV, the lowest energy that is looked at, so no onset is given. A clear window, in which it stays under 1 just above the plasmon, is looked for only where the plasmon lies under 5 eV.", "At 633 nm, depending on the polarisation, it reflects 57% across c and 53% along c, a contrast of 3 points by the unrounded values.", "Between 0.5 and 5 eV, a small sphere of it in water absorbs with its most prominent peak at 3.93 eV, where its cross-section for each volume is 90 μm² per μm³ and ε is −2.1 + 3.5i for the polarisation that absorbs most. The sphere's plasmon needs ε₁ near −3.5 and a small ε₂.", "From 0.3 eV, the lowest energy that is looked at, to 0.90 eV the crystal is hyperbolic: ε₁ is negative for one polarisation and positive for another, and in both larger in size than ε₂. The loss matters least at 0.53 eV, where ε is 27 + 8.3i across c and −84 + 27i along c. Its upper end is set by the positive ε₁, and just beyond it ε is 26 + 26i across c.", "Its free electrons move almost only along one direction. Such a metal often opens a gap by a Peierls distortion, which needs a larger cell or less symmetry than the relaxation allows."]}, "run_times": {"this_property": ["r²SCAN single point with independent-particle optics (14 atoms, 250 k-points, 230 bands, k·p interpolation between the k-points): 94 s on 16 vCPUs (Intel Xeon)."]}}